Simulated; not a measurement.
{"formula": "MgCo6As3P", "space_group": "Amm2", "property": "orbital make-up of the electronic states", "method": {"name": "r²SCAN, with Löwdin's projections of the states", "program": "our DFT code", "known_error": "In our tests on 61 crystals, our DFT code and VASP agreed within 0.05 eV on a centre and 1 point on a share nine times in ten, but another choice of orbitals often changes a share by 10 to 60% of itself, and typically moves a centre by 0.1 eV, or by 0.3 for an early metal's d and 0.7 for a metal's p."}, "notes": ["Our DFT code projects the states on free atoms' orbitals, made orthogonal by Löwdin's method, and our own script averages over energy, so counts and shares are approximate.", "A shell's centre is the mean energy of the middle 80% of its filled states, over all its element's atoms, and its marks are the means around their 10% and 90% points. Its count includes its share of the bonds, so a formally empty shell has one too.", "Energies are from the Fermi level, and states are counted down to −12 eV, or −17 for As 4s, As 4p and P 3p. A shell may have gaps between its marks, so its centre is a mean and needn't be a level. Weight in a distant band can pull a mark far out, and the centre too.", "Densities of states are of both spins, and are converged to about 5%, except beside narrow peaks and in dips. Those at the Fermi level are averaged over about 0.1 eV, so beside a steep edge they take in its tail.", "The rest of the states lies in shells that aren't named, such as most elements' outer s, or in no orbital, as between the atoms. Most metals' empty p shells aren't projected on, so their neighbours' counts and shares take in part of that weight.", "The remaining notes are on the crystal's structure and ground state.", "r²SCAN puts the magnetic metals Cr, Fe and Co too low in energy beside many of their compounds, so one that has been made can seem unstable, most of all where that element is among its competing phases.", "r²SCAN can give a metal moments that are too large, or that the real one lacks, and can choose the wrong order."], "caution": "The crystal's structure or ground state is in some doubt; see the notes after the results.", "values": {"filled_shells": {"Co 3d": {"electrons_per_atom": 8.0, "centre_eV": -2.05, "lower_mark_eV": -4.4, "upper_mark_eV": -0.7}, "As 4s": {"electrons_per_atom": 1.6, "centre_eV": -12.52, "lower_mark_eV": -13.9, "upper_mark_eV": -7.7}, "As 4p": {"electrons_per_atom": 3.8, "centre_eV": -5.04, "lower_mark_eV": -7.3, "upper_mark_eV": -2.0}, "P 3p": {"electrons_per_atom": 3.8, "centre_eV": -5.2, "lower_mark_eV": -7.3, "upper_mark_eV": -2.3}}, "states_at_the_fermi_level_per_eV_per_atom": 0.34, "mean_states_per_eV_per_atom_in_ranges_from_the_fermi_level": {"−1.5 to 0 eV": 1.22, "−0.3 to 0 eV": 0.43, "0 to 0.3 eV": 0.42, "0 to 1.5 eV": 0.52}, "shares_at_the_fermi_level_percent": {"Co 3d": 77, "As 4p": 12, "P 3p": 5, "As 4s": 1, "the rest": 5}, "states_at_the_fermi_level_per_eV_per_atom_of_its_element": {"Co 3d": 0.47, "As 4s": 0.015, "As 4p": 0.14, "P 3p": 0.17}}, "structure": {"cell": {"a": 3.465, "b": 6.725, "c": 11.756}, "sites": [["Mg", "2a", 0, 0, 0], ["Co", "2a", 0, 0, 0.4527], ["Co", "2b", 0.5, 0, 0.7841], ["Co", "4d", 0, 0.1871, 0.2507], ["Co", "4e", 0.5, 0.2108, 0.5916], ["As", "2a", 0, 0, 0.6528], ["As", "4e", 0.5, 0.2282, 0.398], ["P", "2b", 0.5, 0, 0.1745]], "relaxed_in": "r²SCAN", "starting_structure": "a calculated one from the Open Quantum Materials Database"}, "ground_state": {"method": "r²SCAN", "program": "our DFT code", "energy_above_hull_meV_per_atom": 78, "magnetic_order": "antiferromagnetic", "kind_of_order_is_decided_in_this_method": false}, "notes_on_the_results": {"notes": ["Within 1.5 eV of the Fermi level the density of states, per eV and atom and averaged over about 0.1 eV, is highest (2.11) at −1.45 eV. It stays above half of that from −2.08 to −0.68 eV, which reaches beyond those 1.5 eV. Within 1.5 eV of the Fermi level it is lowest (0.34) at the Fermi level.", "The remaining notes are on the crystal's structure and ground state.", "The magnetic order is undecided, since the lowest states are too close to rank with confidence."]}, "run_times": {"this_property": ["Our DFT code, r²SCAN single point with density of states (22 atoms, 180 k-points, 1,140-point k-mesh for the density of states, spin-polarised): 5.1 min on 16 vCPUs (AMD EPYC)."]}}